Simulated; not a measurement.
{"fragment": "cyclo[CH2CH2CH2CHCH]", "formula": "C5H8", "face": "IrAl(110)", "about": "Part of a network of reactions for the thermal atomic layer deposition of IrAl on itself. The slab was cut from the crystal at rev-vdW-DF2's lattice (a = 3.006 Å), and is 6.5 Å thick, with its lowest 50% of atoms held and Al and Ir outermost. In rev-vdW-DF2 it had the lowest surface energy, by only 1 to 3%, of 8 endings of 5 low-index faces that aren't polar, each in its smallest cell, at chemical potentials midway between those of the film's equilibria with its two neighbouring solids. In rev-vdW-DF2's tests of this slab with Cl, CO and an adatom, a finer k-mesh than the energies' moved an energy of adsorption by up to 0.04 eV (2.2%), a wider cell (where the site was the same) by 0.02 eV (1.0%), and more held layers by 0.08 eV (4.1%), where the percentages are of those energies' mean size.", "method": "Plane-wave PAW DFT. rev-vdW-DF2 made the structures and vibrations, from starts that learned potentials proposed, and r²SCAN+rVV10, optB88-vdW and RPBE are single points on those structures. optB88-vdW is close kin to rev-vdW-DF2, so their agreement shows little, and RPBE has no dispersion, so it binds large fragments too weakly. A star marks what is adsorbed. Each fragment is alone in its cell on a clean face, where a film that grows is crowded and rough. Energies are electronic, with no zero-point energy unless they say so. The slab is Al32Ir32, with its lowest 32 atoms held, in a cell of 1.02 nm² by 25 Å, with a dipole correction. Its k-mesh is 2×2 shifted for structures and 3×3 for energies, which are extrapolated from a Gaussian smearing of 0.2 eV. Each energy had a search for lower electronic states. rev-vdW-DF2's also tested for a magnet, and the other methods have spin only where it found one. Free molecules and solids were relaxed in rev-vdW-DF2 too, in cells and meshes of their own, and each method has one cutoff for them and the slab. Atoms count as bonded within 1.22 times the sum of their covalent radii plus 0.1 Å, and hollows of different stacking aren't told apart. Wavenumbers are with the slab held still, so by the reduced mass the stretch of a bond to one of its atoms is too low, by up to about half where that atom is much the lighter.", "search": "The learned potential PET-MAD relaxed 112 starts, which were made by docking it at random sites. It then tried 96 changes to the lowest. Another learned potential relaxed 144 more starts. DFT relaxed 3 of the proposed structures.", "known_errors": ["Against 9 binding energies of H, O and small molecules on Ru, Rh and Ir, derived from measurements, the mean absolute error was 0.33 eV (29% of the mean size) in rev-vdW-DF2, 0.49 (43%) in r²SCAN+rVV10, 0.33 (29%) in optB88-vdW and 0.29 (25%) in RPBE. In rev-vdW-DF2, all of them were too strong. RPBE's error is mostly that of NH₃ and two alkanes, which it binds too weakly or not at all. In rev-vdW-DF2, 7 differences between them of over 0.2 eV (0.61 on average) were 25% off, and 100% had the right sign. So rev-vdW-DF2 missed our pass mark (0.2 eV and 25%, with differences under 50% off and 85% right in sign). Trends between faces are barely tested. No measured case had a halogen, a precursor or a large ligand, or was on Mo or a compound.", "A random 75 early fragments were searched again, about three times as hard and from another seed. In rev-vdW-DF2 that found a state over 0.1 eV lower (3% of a mean formation energy) in 6 of them, by at most 0.8 eV. The larger ones among them had had about 50 to 65 starts on PET-MAD, where later ones have 112."], "first_starts_that_became_something_else_on_PET-MAD": {"cyclo[CCCH2CH2CH2]* + 2 H*": 1, "cyclo[CCH2CH2CH2CH]* + H*": 1}, "adsorption_energy_eV": {"reaction": "cyclo[CH2CH2CH2CHCH](g) → cyclo[CH2CH2CH2CHCH]*", "rev-vdW-DF2": -1.4, "r²SCAN+rVV10": -1.65, "optB88-vdW": -1.32, "RPBE": -0.27, "range": "1.38 eV, 119% of their mean size (0.33 eV without RPBE)", "signs": "agree"}, "formation_energy_eV": {"reaction": "5 CH4(g) → cyclo[CH2CH2CH2CHCH]* + 6 H2(g)", "rev-vdW-DF2": 3.4, "r²SCAN+rVV10": 3.77, "optB88-vdW": 3.48, "RPBE": 5.1, "range": "1.70 eV, 43% of their mean size (0.37 eV without RPBE)", "signs": "agree"}, "desorption": {"about": "Whole, by detailed balance with an ideal gas, assuming that every collision sticks with no barrier, on 15 sites a nm². It may react sooner. The adsorbate's atoms vibrate harmonically on a rigid slab, with imaginary modes and those under 50 cm⁻¹ raised to that, which understates the entropy of what is loosely bound.", "°C": [200, 300, 400], "rev-vdW-DF2_zero_point_change_on_adsorbing_eV": 0.02, "free_energy_of_adsorption_at_10_Pa_eV": {"rev-vdW-DF2": [-0.04, 0.24, 0.51], "r²SCAN+rVV10": [-0.29, -0.01, 0.26], "optB88-vdW": [0.04, 0.32, 0.6]}, "log10_rate_constant_per_s": {"rev-vdW-DF2": [3.6, 6.0, 7.8], "r²SCAN+rVV10": [0.9, 3.9, 5.9], "optB88-vdW": [4.5, 6.8, 8.4], "range": [3.6, 2.9, 2.5]}, "unbound_at_this_structure_or_too_weakly_bound_for_a_rate_in": ["RPBE"]}, "in_rev-vdW-DF2": {"bonded": "C to 1 Ir (×2)", "bonds_to_the_slab_Å": {"C1–Ir(s)": [2.23], "C3–Ir(s)": [2.23]}, "own_bonds_Å": {"C1–C3": 1.44, "C3–C5": 1.53, "C5–C8": 1.53, "C1–C11": 1.53, "C8–C11": 1.53}, "bader_charge_e": -0.19, "bader_charges_e": {"C1": -0.13, "C3": -0.13, "C5": 0.03, "C8": 0.02, "C11": 0.03}, "work_function_eV": {"clean": 5.22, "with_it": 4.38}, "d_band_centre_of_the_bonded_atoms_when_clean_eV": -1.69, "largest_move_of_a_slab_atom_Å": 0.22, "wavenumbers_cm-1": "68 80 93 183 244 273 364 469 580 700 809 827 892 893 908 939 994 995 1059 1087 1103 1154 1185 1231 1241 1255 1287 1340 1392 1425 1438 2663 2899 2899 2922 2923 2992 2999 3005", "poses_and_their_eV_above_it_on_the_structures_mesh": [["C to 1 Ir (×2)", 0.0], ["C to 1 Ir (×2)", 0.29]], "structure_Å": "C1 0.00 0.00 2.07; H2 0.98 0.47 2.25; C3 -1.18 0.83 2.08; H4 -1.06 1.91 2.25; C5 -2.27 0.13 2.87; H6 -2.26 0.57 3.89; H7 -3.30 0.27 2.50; C8 -1.83 -1.34 2.93; H9 -2.21 -1.88 3.81; H10 -2.21 -1.88 2.04; C11 -0.30 -1.27 2.87; H12 0.18 -2.19 2.49; H13 0.12 -1.11 3.88; Ir(s) -0.69 0.27 -0.03"}, "run_times": ["a search for a fragment's poses with the learned potential PET-MAD (77 atoms): 367 s on 16 vCPUs (Intel Xeon).", "relaxations with a learned potential, and not DFT (77 atoms): 23 s on one shared H100.", "rev-vdW-DF2 relaxation of a slab, 4 runs (64 to 77 atoms): 18 to 208 s each on 16 vCPUs (AMD EPYC, Intel Xeon).", "rev-vdW-DF2 single point on a slab, with a search for lower electronic states, 3 runs (64 to 77 atoms): 13 to 166 s each on 16 vCPUs (AMD EPYC).", "r²SCAN+rVV10 single point on a slab, with a search for lower electronic states, 2 runs (64 to 77 atoms): 79 to 273 s each on 16 vCPUs (AMD EPYC, Intel Xeon).", "optB88-vdW single point on a slab, with a search for lower electronic states, 2 runs (64 to 77 atoms): 30 to 39 s each on 16 vCPUs (AMD EPYC).", "RPBE single point on a slab, with a search for lower electronic states, 2 runs (64 to 77 atoms): 19 to 32 s each on 16 vCPUs (AMD EPYC).", "rev-vdW-DF2 force constants of an adsorbate by finite differences in the DFT code, 3 runs (77 atoms): 289 to 524 s each on 16 vCPUs (AMD EPYC, Intel Xeon)."]}